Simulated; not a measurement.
{"formula": "SrYNiTe3", "space_group": "C2/m", "property": "electric field gradients and quadrupole couplings", "method": {"name": "r²SCAN+rVV10", "program": "our DFT code", "known_error": "In our tests on 74 crystals, none a known magnet or with a U, 83 quadrupole couplings lay typically 10% from the measured ones, but small ones can be far off, and in four salts with nearly degenerate d orbitals Fe's Mössbauer splittings were mostly 1.6 to 3 times too large."}, "notes": ["The gradients are for atoms at rest. Vzz is the tensor's principal value of largest size. A coupling is the size of eQVzz/h, for the isotope's tabulated quadrupole moment Q (Stone, IAEA, INDC(NDS)-0833, 2021). A site's number counts its element's sites in the structure's order.", "Spin–orbit coupling is left out, which can move the gradients at and beside Te. In our tests it moved some heavy elements' by next to nothing, and Bi's in Bi₂Se₃ by over half.", "The gradient at Ni is less sure than the known error says. In our repeats of gradients over 0.3 × 10²¹ V/m² that passed our other checks, our DFT code's and VASP's sizes differed by over a quarter at 17 of 48 sites of Ni and 12 of 44 of Ir, against 4% of all others.", "The gradients are those of the magnetic state, whose order, uneven filling of the orbitals or slight distortion can give a site a gradient or an asymmetry that the structure's symmetry forbids. Where it makes a site's atoms differ, the largest is given. An NQR line leaves out the hyperfine field of that order, which would split it.", "The remaining notes are on the crystal's structure and ground state.", "r²SCAN+rVV10 can give a metal moments that are too large, or that the real one lacks, and can choose the wrong order."], "structure": {"cell": {"a": 14.426, "b": 4.3, "c": 11.237, "beta": 92.9}, "sites": [["Sr", "4i", 0.2476, 0, 0.2631], ["Y", "2a", 0, 0, 0], ["Y", "2c", 0, 0, 0.5], ["Ni", "4i", 0.4748, 0, 0.7578], ["Te", "4i", 0.0779, 0, 0.7538], ["Te", "4i", 0.3585, 0, 0.9256], ["Te", "4i", 0.3615, 0, 0.566]], "relaxed_in": "r²SCAN+rVV10", "starting_structure": "a calculated one from the Alexandria database"}, "values": {"sites": {"Sr": {"Vzz_1e21_V_per_m2": -2.37, "asymmetry": 0.63, "isotope": "87Sr", "quadrupole_coupling_size_MHz": 17.5, "highest_NQR_line_MHz": 2.82}, "Y1": {"Vzz_1e21_V_per_m2": 0.53, "asymmetry": 0.06}, "Y2": {"Vzz_1e21_V_per_m2": -0.85, "asymmetry": 0.29}, "Ni": {"Vzz_1e21_V_per_m2": 11.2, "asymmetry": 0.22, "Vzz_axis": "towards a neighbouring Te", "isotope": "61Ni", "quadrupole_coupling_size_MHz": 43.7, "highest_NQR_line_MHz": 22.0}, "Te1": {"Vzz_1e21_V_per_m2": 11.3, "asymmetry": 0.55}, "Te2": {"Vzz_1e21_V_per_m2": 9.53, "asymmetry": 0.15}, "Te3": {"Vzz_1e21_V_per_m2": 13.7, "asymmetry": 0.05}}}, "ground_state": {"method": "r²SCAN+rVV10", "program": "our DFT code", "energy_above_hull_meV_per_atom": 92, "magnetic_order": "antiferromagnetic"}, "notes_on_the_results": {"notes": ["By Löwdin's projections, Ni's d orbitals hold 8.87 electrons, and dxy + dx²−y² − (dxz + dyz)/2 − dz² is +0.32, with z along the axis of Vzz. These counts move charge from anions to cations, so they compare only between sites with like neighbours, and to about 0.03 electron. A positive imbalance makes Vzz more positive, but uneven p orbitals, which aren't counted, often outweigh it.", "At Sr, Y1, Y2, Te1, Te2 and Te3, a coarser mesh of k-points may change the gradient by up to a quarter, or by 0.04 × 10²¹ V/m² where it is small.", "The remaining notes are on the crystal's structure and ground state.", "The crystal's relaxation began in space group Cmcm with 12 atoms in the primitive cell, and didn't keep that symmetry."]}, "run_times": {"this_property": ["Our DFT code, r²SCAN+rVV10 single point with electric field gradients, 2 runs (24 atoms, spin-polarised): 2.9 min (144 k-points) and 5.1 min (320 k-points) on 16 vCPUs (Intel Xeon).", "Our DFT code, r²SCAN+rVV10 single point (24 atoms, 160 k-points, spin-polarised): 4.2 min on 16 vCPUs (Intel Xeon).", "Together these used 3.2 vCPU-hours."]}}